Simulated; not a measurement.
{"formula": "PbO", "space_group": "Cmce", "property": "orbital make-up of the electronic states", "method": {"name": "r²SCAN+rVV10, with Löwdin's projections of the states", "program": "our DFT code", "known_error": "In our tests on 61 crystals, our DFT code and VASP agreed within 0.05 eV on a centre and 1 point on a share nine times in ten, but another choice of orbitals often changes a share by 10 to 60% of itself, and typically moves a centre by 0.1 eV, or by 0.3 for an early metal's d and 0.7 for a metal's p."}, "notes": ["Our DFT code projects the states on free atoms' orbitals, made orthogonal by Löwdin's method, and our own script averages over energy, so counts and shares are approximate.", "A shell's centre is the mean energy of the middle 80% of its filled states, over all its element's atoms, and its marks are the means around their 10% and 90% points. Its count includes its share of the bonds, so a formally empty shell has one too.", "What a shell has below the lowest energy that is counted, as in the 2s bands of N, O and F, is left out, so its count can be short.", "Energies are from the valence-band top, and states are counted down to −12 eV, or −17 for Pb 6s. A shell may have gaps between its marks, so its centre is a mean and needn't be a level. Weight in a distant band can pull a mark far out, and the centre too.", "The shares of the highest filled and the lowest empty state are means over any states that are degenerate with them. Those within 0.3 eV can differ, since a flatter band nearby can outweigh that state.", "The rest of the states lies in shells that aren't named, such as most elements' outer s, or in no orbital, as between the atoms.", "These states are calculated without spin–orbit coupling, which would split Pb 6p.", "The remaining notes are on the crystal's structure and ground state.", "The gap in r²SCAN+rVV10 is typically 20 to 30% too narrow, by our tests.", "With spin–orbit coupling a gap in r²SCAN+rVV10 is usually too narrow, so it needn't be nearer the real one than the gap without."], "caution": "The crystal's structure or ground state is in some doubt; see the notes after the results.", "values": {"filled_shells": {"Pb 6s": {"electrons_per_atom": 1.7, "centre_eV": -6.02, "lower_mark_eV": -7.9, "upper_mark_eV": -0.8}, "Pb 6p": {"electrons_per_atom": 1.2, "centre_eV": -2.67, "lower_mark_eV": -5.6, "upper_mark_eV": -0.7}, "O 2p": {"electrons_per_atom": 4.9, "centre_eV": -2.3, "lower_mark_eV": -5.6, "upper_mark_eV": -0.7}}, "shares_within_0.3_eV_of_the_valence_band_top_percent": {"O 2p": 65, "Pb 6s": 20, "Pb 6p": 13, "the rest": 2}, "shares_within_0.3_eV_of_the_conduction_band_bottom_percent": {"Pb 6p": 69, "O 2p": 12, "Pb 6s": 1, "the rest": 18}, "shares_of_the_highest_filled_state_percent": {"O 2p": 70, "Pb 6s": 19, "Pb 6p": 8, "the rest": 2}, "shares_of_the_lowest_empty_state_percent": {"Pb 6p": 71, "O 2p": 9, "the rest": 19}}, "structure": {"cell": {"a": 4.867, "b": 5.093, "c": 12.068}, "sites": [["Pb", "8f", 0, 0.2405, 0.1352], ["O", "8f", 0, 0.1819, 0.3175]], "relaxed_in": "r²SCAN+rVV10", "starting_structure": "a calculated one from the Open Quantum Materials Database"}, "ground_state": {"method": "r²SCAN+rVV10", "program": "our DFT code", "energy_above_hull_meV_per_atom": 35, "magnetic_order": "none"}, "notes_on_the_results": {"notes": ["The remaining notes are on the crystal's structure and ground state.", "The crystal lies 35 meV per atom above another structure of this formula, a measured one (COD 9012701) in space group P4/nmm."]}, "run_times": {"this_property": ["Our DFT code, r²SCAN+rVV10 single point with density of states (8 atoms, 147 k-points, 1,280-point k-mesh for the density of states): 11 s on 16 vCPUs (AMD EPYC)."]}}